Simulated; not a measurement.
{"material": "amorphous Al₄₀Y₂₁Si₂₀Hf₁₉ oxynitride with 14% N", "family": "amorphous high-κ oxides", "design": {"base": "Al", "second": "Si", "second_percent": 20, "third": "Y", "third_percent": 21, "fourth": "Hf", "fourth_percent": 19, "nitrogen": 14}, "nominal_atomic_percent": {"Al": 15.48, "Hf": 7.35, "N": 8.58, "O": 52.72, "Si": 7.74, "Y": 8.13}, "method": "One cell of this glass, which learned potentials quenched from the melt and DFT then relaxed. One cell's values scatter about the glass's. Springs kept the hot anions from pairing. So fast a quench leaves more disorder than a real glass has, and the composition may really crystallise or unmix. VASP then calculated the cells in r²SCAN+rVV10 at one k-point, without spin. A cell counts as relaxed if no force is over 0.15 eV/Å. A learned potential proposes how the ions follow a strain or a field, and directions in which it slides are pinned. That can leave one cell's modulus a fifth too high. The moduli are Voigt's averages, an upper bound. Neighbours are counted within 1.32 times the cation's usual distance to its three nearest anions, and their means are over the cations. The mean bond length averages each kind of bond's median. The formation energy is from the elements' crystals and molecules, whose runs had their own cutoff and k-meshes, with no correction. The electrons' responses are plain r²SCAN's. The spectrum is of independent electrons on a finer mesh, with the empty bands raised by HSE06's shift. Tauc's line is fitted where α is 30,000 to 200,000 per cm, and no gap is given where it ends well below the cells' lowest transitions. The index is at 633 nm, from ε∞ in a finite field, with that spectrum's dispersion.", "check_against_measurements": {"summary": "Against measurements on dense films and bulk glasses of oxides and oxynitrides, this method's mean error, and its root-mean-square error in a change, were: density 1% low and 5% (45 cases); Young's modulus 18% low and 21% (29 cases); index 1% high and 3% (34 cases); dielectric constant κ 3% low and 37% (76 cases); Tauc gap 13% low and 23% (31 cases, and 1 with no value). Over amorphous materials of all sorts, they were 1% high and 2% for 50 bond lengths, and 1% high and 13% for 53 coordination numbers. No formation energy or thermal conductivity was compared.", "properties": {"density": {"bar": "met", "least_change_taken_as_resolved": "12%"}, "Young's modulus": {"bar": "missed, with an error in a change of 21% (23% among films), against a bar of 11% and 64% for predicting no change", "least_change_taken_as_resolved": "26%"}, "refractive index": {"bar": "missed, with an error in a change of 4.1% among films, against a bar of 3.5% and 19% for predicting no change", "least_change_taken_as_resolved": "7%"}, "dielectric constant κ": {"bar": "missed, with an error in a change of 37% (45% among films), against a bar of 15% and 90% for predicting no change", "least_change_taken_as_resolved": "57%"}, "Tauc gap": {"bar": "missed, with an error in a change of 23%, against a bar of 9% and 39% for predicting no change", "least_change_taken_as_resolved": "26%"}, "mean bond length": {"bar": "missed, with an error in a change of 2.7% among films, against a bar of 2% and 22% for predicting no change", "least_change_taken_as_resolved": "4%"}, "mean coordination number": {"bar": "missed, with an error in a change of 13% (15% among films), against a bar of 10% and 69% for predicting no change", "least_change_taken_as_resolved": "17%"}}}, "atoms_in_the_cell": {"Al": 15, "Hf": 8, "N": 9, "O": 53, "Si": 8, "Y": 8}, "density_g_per_cm3": 5.202, "youngs_modulus_gpa": 157.646, "mean_coordination": 5.256, "mean_bond_length_angstrom": 2.01, "formation_energy_ev_per_atom": -3.116, "static_dielectric_constant": 13.873, "refractive_index": 1.918, "tauc_gap_ev": 4.417, "bulk_modulus_gpa": 122.497, "shear_modulus_gpa": 61.317, "electronic_dielectric_constant": 3.582, "hse06_gap_between_levels_at_gamma_ev": 4.782, "failures": [], "structure_from_the_learned_potential": {"cubic_cell_side_angstrom": 10.636, "positions_angstrom": {"Al": [[3.823, 6.498, 3.917], [3.53, 8.931, 8.32], [9.597, 1.009, 3.562], [1.901, 8.327, 5.674], [0.003, 1.826, 0.829], [3.962, 0.834, 7.138], [6.616, 1.689, 7.535], [6.413, 4.986, 6.832], [0.162, 2.303, 9.077], [0.547, 6.204, 3.623], [7.051, 0.229, 5.253], [7.456, 5.665, 4.479], [1.85, 4.379, 2.176], [10.341, 5.63, 6.332], [9.928, 3.839, 2.818]], "Hf": [[3.032, 5.862, 7.239], [5.839, 7.348, 9.71], [9.477, 8.35, 5.043], [0.68, 10.106, 7.944], [0.297, 9.435, 2.259], [2.753, 10.406, 10.514], [5.342, 8.083, 6.287], [8.609, 6.96, 1.672]], "N": [[9.257, 2.291, 10.14], [7.083, 4.029, 5.262], [4.921, 5.93, 0.24], [9.929, 0.51, 1.772], [2.975, 1.593, 5.69], [9.367, 9.405, 8.637], [3.5, 7.187, 5.554], [4.082, 8.82, 10.087], [5.406, 2.182, 2.768]], "O": [[3.019, 4.289, 8.895], [3.35, 3.499, 2.001], [9.087, 6.172, 5.019], [4.932, 1.882, 8.222], [1.167, 1.39, 10.228], [0.352, 1.498, 7.555], [2.195, 9.642, 4.507], [6.767, 8.379, 7.971], [4.511, 9.746, 7.036], [9.421, 2.754, 4.27], [4.81, 7.678, 2.905], [7.576, 8.193, 3.196], [1.737, 6.4, 8.982], [0.738, 1.221, 4.271], [1.845, 5.269, 0.591], [5.744, 1.2, 5.975], [4.659, 4.976, 3.842], [3.892, 1.296, 0.582], [9.001, 6.072, 10.54], [10.302, 7.732, 3.181], [7.253, 8.15, 0.309], [8.49, 3.197, 1.98], [9.824, 8.51, 0.845], [6.506, 6.514, 5.731], [9.564, 3.893, 6.534], [7.32, 5.696, 2.727], [2.061, 8.458, 7.427], [7.209, 1.175, 0.963], [2.132, 9.28, 1.507], [8.128, 1.583, 6.175], [2.756, 0.109, 8.397], [10.005, 5.538, 2.374], [4.412, 7.264, 8.006], [9.714, 9.946, 3.969], [5.885, 9.391, 4.703], [4.641, 4.605, 6.835], [0.579, 3.144, 1.777], [9.65, 6.275, 7.789], [5.876, 10.066, 2.223], [0.677, 6.997, 5.295], [0.422, 4.048, 9.215], [2.944, 1.014, 2.987], [1.133, 9.28, 9.724], [2.297, 6.268, 2.909], [0.162, 9.25, 6.198], [1.396, 4.897, 6.554], [7.26, 0.285, 8.417], [7.019, 3.405, 7.843], [6.827, 3.61, 0.039], [8.014, 9.565, 6.126], [0.889, 4.385, 3.865], [7.617, 0.804, 3.635], [6.595, 5.697, 8.513]], "Si": [[2.28, 0.632, 4.431], [7.909, 9.544, 7.805], [8.433, 3.083, 5.613], [1.732, 4.91, 9.649], [6.04, 8.749, 3.18], [7.994, 2.612, 0.572], [3.865, 1.949, 2.042], [6.479, 0.937, 2.431]], "Y": [[3.21, 7.258, 0.892], [8.448, 10.107, 0.034], [8.64, 4.64, 8.971], [0.945, 2.835, 5.797], [10.389, 7.497, 9.45], [5.144, 3.876, 9.187], [4.859, 3.059, 4.951], [5.664, 4.586, 1.884]]}}, "structure_relaxed_by_dft": {"cubic_cell_side_angstrom": 10.611, "positions_angstrom": {"Al": [[3.812, 6.491, 3.89], [3.529, 8.909, 8.302], [9.563, 1.0, 3.555], [1.892, 8.309, 5.656], [0.008, 1.817, 0.823], [3.971, 0.828, 7.111], [6.601, 1.687, 7.523], [6.39, 4.971, 6.814], [0.15, 2.298, 9.044], [0.546, 6.191, 3.628], [7.028, 0.223, 5.243], [7.44, 5.654, 4.461], [1.825, 4.372, 2.177], [10.323, 5.616, 6.315], [9.898, 3.829, 2.816]], "Hf": [[3.024, 5.873, 7.228], [5.826, 7.341, 9.701], [9.448, 8.324, 5.044], [0.691, 10.086, 7.923], [0.319, 9.423, 2.285], [2.766, 10.388, 10.491], [5.341, 8.063, 6.274], [8.612, 6.955, 1.684]], "N": [[9.235, 2.276, 10.116], [7.06, 4.017, 5.24], [4.891, 5.913, 0.231], [9.91, 0.501, 1.77], [2.954, 1.56, 5.67], [9.356, 9.386, 8.618], [3.496, 7.181, 5.535], [4.104, 8.805, 10.065], [5.388, 2.171, 2.769]], "O": [[3.001, 4.256, 8.867], [3.332, 3.501, 2.022], [9.079, 6.139, 4.993], [4.917, 1.88, 8.202], [1.167, 1.385, 10.189], [0.353, 1.494, 7.526], [2.156, 9.599, 4.446], [6.759, 8.351, 7.969], [4.514, 9.723, 7.022], [9.397, 2.744, 4.266], [4.812, 7.652, 2.893], [7.572, 8.174, 3.208], [1.759, 6.392, 8.983], [0.724, 1.21, 4.242], [1.814, 5.239, 0.59], [5.719, 1.194, 5.964], [4.655, 4.971, 3.837], [3.894, 1.325, 0.562], [8.977, 6.063, 10.521], [10.286, 7.718, 3.19], [7.246, 8.13, 0.336], [8.464, 3.195, 1.978], [9.827, 8.495, 0.862], [6.503, 6.5, 5.72], [9.533, 3.884, 6.53], [7.309, 5.69, 2.713], [2.066, 8.428, 7.409], [7.194, 1.176, 0.959], [2.141, 9.263, 1.496], [8.105, 1.568, 6.163], [2.762, 0.106, 8.376], [9.998, 5.524, 2.364], [4.407, 7.247, 7.988], [9.672, 9.92, 3.97], [5.859, 9.374, 4.689], [4.615, 4.6, 6.809], [0.571, 3.127, 1.783], [9.635, 6.28, 7.766], [5.87, 10.033, 2.2], [0.676, 6.98, 5.296], [0.404, 4.042, 9.18], [2.919, 1.001, 2.953], [1.157, 9.244, 9.702], [2.286, 6.252, 2.894], [0.17, 9.242, 6.18], [1.397, 4.885, 6.543], [7.236, 0.284, 8.405], [7.0, 3.401, 7.812], [6.809, 3.609, 0.033], [7.978, 9.525, 6.112], [0.887, 4.375, 3.874], [7.595, 0.801, 3.628], [6.569, 5.69, 8.492]], "Si": [[2.265, 0.62, 4.404], [7.892, 9.521, 7.795], [8.405, 3.073, 5.606], [1.724, 4.882, 9.623], [6.029, 8.724, 3.169], [7.974, 2.61, 0.567], [3.852, 1.955, 2.036], [6.462, 0.932, 2.422]], "Y": [[3.156, 7.227, 0.854], [8.42, 10.07, 0.05], [8.613, 4.647, 8.947], [0.931, 2.828, 5.776], [10.379, 7.481, 9.437], [5.122, 3.867, 9.166], [4.823, 3.067, 4.946], [5.658, 4.582, 1.874]]}}, "run_times": ["melt and quench on the learned potential PET-MAD-S 1.6 (with VASP's single points, to correct its pressure), 6 runs (98 to 103 atoms): 3,002 to 8,423 s each on 4 vCPUs (AMD EPYC, Intel Xeon).", "r²SCAN+rVV10 relaxation in VASP, 6 runs (98 to 103 atoms): 328 to 904 s each on 16 vCPUs (AMD EPYC).", "r²SCAN response to a field in VASP, 4 runs (98 to 101 atoms): 1,043 to 3,684 s each on 16 vCPUs (AMD EPYC).", "r²SCAN+rVV10 force constants in VASP, 4 runs (98 to 101 atoms): 545 to 845 s each on 16 vCPUs (AMD EPYC, Intel Xeon).", "r²SCAN+rVV10 elastic constants in VASP, 6 runs (98 to 103 atoms): 620 to 1,821 s each on 16 vCPUs (AMD EPYC, Intel Xeon).", "HSE06 levels in VASP, 4 runs (98 to 101 atoms): 128 to 266 s each on 16 vCPUs (AMD EPYC, Intel Xeon).", "r²SCAN optical spectrum in VASP, 4 runs (98 to 101 atoms): 509 to 633 s each on 16 vCPUs (AMD EPYC)."]}